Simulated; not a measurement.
{"formula": "BaCdOS", "space_group": "P6_3mc", "property": "band gap", "method": {"name": "HSE06, without phonons or spin–orbit coupling, but for the values that name the coupling", "program": "dft", "known_error": "In our tests on 150 semiconductors to which it gave 1 to 4 eV, HSE06 missed the measured gap by 0.3 eV on average, and was up to about 1 eV too narrow in ionic ones."}, "structure": {"cell": {"a": 4.215, "c": 12.425}, "sites": [["Ba", "2b", "1/3", "2/3", 0], ["Cd", "2a", 0, 0, 0.2328], ["O", "2a", 0, 0, 0.0618], ["S", "2b", "1/3", "2/3", 0.3058]], "relaxed_in": "r²SCAN", "starting_structure": "a calculated one, made by putting other elements into a structure from the Materials Project or the Crystallography Open Database and relaxing it with the learned potential PET-OMat"}, "values": {"band_gap_eV": 3.03, "gap_type": "direct", "valence_top_at": "Γ", "conduction_bottom_at": "Γ", "least_direct_gap_eV": 3.03, "band_gap_with_spin_orbit_eV": 3.02}, "ground_state": {"method": "r²SCAN", "program": "dft", "energy_above_hull_meV_per_atom": 0, "band_gap_eV": 2.4, "magnetic_order": "none"}, "notes_on_the_results": {"notes": ["The gap with spin–orbit coupling is HSE06's, less the 0.01 eV that the coupling takes from the gap in r²SCAN on this structure."]}, "run_times": {"this_property": ["HSE06 single point with band energies (8 atoms, 72 k-points, bands at 1 k-point): 8 s on 16 vCPUs (AMD EPYC).", "r²SCAN+SOC single point with band energies (8 atoms, 72 k-points, with a search for the band edges over many further k-points): 26 s on 16 vCPUs (Intel Xeon).", "Together these used 9.1 vCPU-minutes.", "Of these, the runs added for a study of the band edges with spin–orbit coupling (methods run: r²SCAN+SOC) used 6.9 vCPU-minutes.", "A calculation may also rest on runs that weren't added for it."]}}